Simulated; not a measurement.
{"formula": "Cs2TlVF6", "space_group": "R-3m", "property": "refractive index and optical absorption", "method": {"name": "r²SCAN+U by independent particles, moved to HSE06's gap, without excitons, local fields, phonons or spin–orbit coupling", "program": "dft", "known_error": "We have no test on magnets, and in our tests on 54 other crystals with direct gaps over 1.2 eV, it missed the refractive index measured below the gap by 3% on average."}, "notes": ["In a magnet one shift for all transitions is crude, and those within an ion's own shell, which colour many such crystals, are missing. If p, d or f levels of Tl form a band edge, spin–orbit coupling mixes them, which can brighten a weak or forbidden transition, though not one that parity forbids, and can shrink the spread between polarisations.", "The onsets share the error of HSE06's gap. In our tests on 44 magnetic insulators of 3d metals, HSE06 missed the measured gap, mostly an edge of absorption, by 0.7 eV on average, and was usually too wide.", "Coordinates of k are in the reciprocal axes of the conventional cell.", "The remaining notes are on the crystal's structure and ground state.", "In our tests on five chlorides and bromides, the gap in r²SCAN with a U was up to 1.5 eV too narrow. We have tested no fluoride, whose gap may be several eV too narrow.", "r²SCAN+U can choose the wrong magnetic order, or give one to a crystal that really has none.", "With a U, an order of the d orbitals can distort a crystal far more than it really does."], "caution": "The crystal's structure or ground state is in some doubt; see the notes after the results.", "structure": {"cell": {"a": 6.513, "c": 16.058}, "sites": [["Cs", "6c", 0, 0, 0.249], ["Tl", "3a", 0, 0, 0], ["V", "3b", 0, 0, 0.5], ["F", "18h", 0.141, 0.859, 0.5702]], "relaxed_in": "r²SCAN+U (U = 1 eV on V)", "starting_structure": "a measured one from the Crystallography Open Database"}, "values": {"refractive_index_at_long_wavelengths": 1.6, "electronic_permittivity": 2.57, "refractive_index_at_589_nm": 1.62, "abbe_number": 54, "onset_of_direct_absorption_at_1_per_μm_eV": 5.36, "onset_above_band_gap_eV": 1.69, "onset_of_direct_absorption_at_10_per_μm_eV": 7.36, "direct_absorption_at_589_nm_per_μm": 0, "efficiency_of_an_ideal_solar_cell_0.5_μm_thick_by_direct_absorption_percent": 0.1}, "ground_state": {"method": "r²SCAN+U", "program": "dft", "energy_above_hull_meV_per_atom": 0, "magnetic_order": "ferromagnetic", "kind_of_order_is_decided_in_this_method": false}, "notes_on_the_results": {"notes": ["Every transition is moved up by 1.80 eV, which makes the least direct gap 3.71 eV, as in HSE06. The band gap in HSE06 is 3.67 eV, and without phonons nothing is absorbed between the two.", "The transition across r²SCAN+U's least direct gap, at the zone-boundary point k = (0.5, 0, 0.5), is forbidden or nearly so: its Kane energy 2|p|²/m is under 0.01 eV. No transition at that point up to 3.0 eV higher has a mean Kane energy of 1 eV.", "Direct absorption that is under 1 per μm, but can still matter in a thick piece, begins at the least direct gap of 3.71 eV.", "Some polarisation reaches 1 per μm at 5.34 eV, and at 5.54 eV all of them do, a spread of 0.20 eV. By axis, it is first reached at 5.34 eV across c and 5.54 eV along c. In between, the strongest absorption falls back to 0.99 per μm, at 5.48 eV.", "Up to 11 eV, the mean ε₂, smoothed, has peaks of 4.4 at 7.8 eV and 2.4 at 10.3 eV.", "The remaining notes are on the crystal's structure and ground state.", "The crystal's structure is within 0.1 Å of space group Fm-3m.", "The crystal's relaxation began in space group Fm-3m with 10 atoms in the primitive cell, and didn't keep that symmetry.", "The magnetic order is undecided, since the lowest states are too close to rank with confidence."]}, "run_times": {"this_property": ["HSE06 single point with band energies (10 atoms, 50 k-points, bands at 3 k-points, spin-polarised): 29 s on 16 vCPUs (AMD EPYC).", "r²SCAN+U single point with independent-particle optics, 2 runs (10 atoms, 6×6×6 k-mesh, spin-polarised): 27 s (1 k-point for the optics, 22 empty bands) and 9.1 min (44 empty bands) on 4 vCPUs (AMD EPYC).", "Together these used 46 vCPU-minutes."]}}